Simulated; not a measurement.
{"formula": "Sr2Cu3O5", "space_group": "Cmmm", "property": "shifts of the vibrations at Γ with pressure", "method": {"name": "harmonic modes at Γ, from force constants by displacements in r²SCAN, in cells with 2% less and more volume, with the shape and atoms relaxed, in the same magnetic order", "program": "The DFT code, with our own scripts for the modes and their slopes", "known_error": "We haven't tested a magnet's slopes against measurement, but in 14 insulators without moments, half of 62 measured slopes, all under 10 cm⁻¹ per GPa, were met within 0.4."}, "notes": ["A Grüneisen parameter is −d ln ν/d ln V, and a slope is that times the frequency over the bulk modulus, both at zero pressure and 0 K.", "In our tests, two codes' Grüneisen parameters differed by up to 0.15 for lines above 170 cm⁻¹, and mostly by up to 0.4 for those from 90 to 150, and none under 90 was compared. For a line near 90 cm⁻¹ that pressure softens fast, they were −5.9 and −4.4.", "Polar modes are taken at their transverse frequencies.", "The magnetic order lowers the symmetry, and so splits some lines. Their means are given.", "The remaining notes are on the crystal's structure and ground state.", "r²SCAN can choose the wrong magnetic order, or give one to a crystal that really has none."], "caution": "The crystal's structure or ground state is in some doubt; see the notes after the results.", "structure": {"cell": {"a": 3.916, "b": 19.346, "c": 3.473}, "sites": [["Sr", "4i", 0, 0.1017, 0], ["Cu", "2c", 0.5, 0, 0.5], ["Cu", "4j", 0, 0.3009, 0.5], ["O", "2d", 0, 0, 0.5], ["O", "4j", 0, 0.203, 0.5], ["O", "4j", 0, 0.3998, 0.5]], "relaxed_in": "r²SCAN", "starting_structure": "a calculated one from the Materials Project"}, "values": {"highest_mode_slope_cm-1_per_GPa": 4.8, "highest_mode_gruneisen_parameter": 0.85, "least_gruneisen_parameter_of_modes_from_50_cm-1": 0.57, "modes": [{"frequency_cm-1": 62, "symmetry": "B3g", "allowed_in": "Raman", "gruneisen_parameter": 0.8, "slope_cm-1_per_GPa": 0.5, "kinetic_energy_and_motion": "Sr 51%, Cu 26%, O 22%"}, {"frequency_cm-1": 110, "symmetry": "B1u", "allowed_in": "infrared", "gruneisen_parameter": 1.5, "slope_cm-1_per_GPa": 1.6, "kinetic_energy_and_motion": "Cu 66%, O 24%"}, {"frequency_cm-1": 113, "symmetry": "B1g", "allowed_in": "Raman", "gruneisen_parameter": 1.0, "slope_cm-1_per_GPa": 1.1, "kinetic_energy_and_motion": "Sr 91%"}, {"frequency_cm-1": 141, "symmetry": "B3g", "allowed_in": "Raman", "gruneisen_parameter": 0.8, "slope_cm-1_per_GPa": 1.1, "kinetic_energy_and_motion": "Cu 63%, Sr 36%"}, {"frequency_cm-1": 142, "symmetry": "B3u", "allowed_in": "infrared", "gruneisen_parameter": 0.6, "slope_cm-1_per_GPa": 0.8, "kinetic_energy_and_motion": "Cu 59%, Sr 27%"}, {"frequency_cm-1": 148, "symmetry": "B1u", "allowed_in": "infrared", "gruneisen_parameter": 2.1, "slope_cm-1_per_GPa": 3.0, "kinetic_energy_and_motion": "Cu 48%, Sr 39%"}, {"frequency_cm-1": 167, "symmetry": "Ag", "allowed_in": "Raman", "gruneisen_parameter": 1.6, "slope_cm-1_per_GPa": 2.5, "kinetic_energy_and_motion": "Sr 99%"}, {"frequency_cm-1": 172, "symmetry": "B2u", "allowed_in": "infrared", "gruneisen_parameter": 1.84, "slope_cm-1_per_GPa": 3.1, "kinetic_energy_and_motion": "Sr 59%, Cu 31%"}, {"frequency_cm-1": 174, "symmetry": "B1u", "allowed_in": "infrared", "gruneisen_parameter": 3.59, "slope_cm-1_per_GPa": 6.0, "kinetic_energy_and_motion": "O 87%"}, {"frequency_cm-1": 180, "symmetry": "B3u", "allowed_in": "infrared", "gruneisen_parameter": 1.29, "slope_cm-1_per_GPa": 2.2, "kinetic_energy_and_motion": "Cu 58%, Sr 32%"}, {"frequency_cm-1": 194, "symmetry": "B3g", "allowed_in": "Raman", "gruneisen_parameter": 2.44, "slope_cm-1_per_GPa": 4.6, "kinetic_energy_and_motion": "O 93%"}, {"frequency_cm-1": 212, "symmetry": "B3g", "allowed_in": "Raman", "gruneisen_parameter": 1.31, "slope_cm-1_per_GPa": 2.7, "kinetic_energy_and_motion": "O 84%"}, {"frequency_cm-1": 220, "symmetry": "B1g", "allowed_in": "Raman", "gruneisen_parameter": 0.66, "slope_cm-1_per_GPa": 1.4, "kinetic_energy_and_motion": "Cu 83%"}, {"frequency_cm-1": 240, "symmetry": "B2u", "allowed_in": "infrared", "gruneisen_parameter": 1.37, "slope_cm-1_per_GPa": 3.2, "kinetic_energy_and_motion": "Cu 84%, O 15%"}, {"frequency_cm-1": 260, "symmetry": "B1u", "allowed_in": "infrared", "gruneisen_parameter": 1.24, "slope_cm-1_per_GPa": 3.1, "kinetic_energy_and_motion": "O 79%, Cu 20%"}, {"frequency_cm-1": 271, "symmetry": "Ag", "allowed_in": "Raman", "gruneisen_parameter": 0.57, "slope_cm-1_per_GPa": 1.5, "kinetic_energy_and_motion": "Cu 87%"}, {"frequency_cm-1": 273, "symmetry": "B1u", "allowed_in": "infrared", "gruneisen_parameter": 0.59, "slope_cm-1_per_GPa": 1.6, "kinetic_energy_and_motion": "O 80%, Cu 18%"}, {"frequency_cm-1": 316, "symmetry": "B1g", "allowed_in": "Raman", "gruneisen_parameter": 1.81, "slope_cm-1_per_GPa": 5.5, "kinetic_energy_and_motion": "O 93%"}, {"frequency_cm-1": 322, "symmetry": "B3u", "allowed_in": "infrared", "gruneisen_parameter": 1.75, "slope_cm-1_per_GPa": 5.4, "kinetic_energy_and_motion": "O 88%"}, {"frequency_cm-1": 376, "symmetry": "B2u", "allowed_in": "infrared", "gruneisen_parameter": 1.39, "slope_cm-1_per_GPa": 5.1, "kinetic_energy_and_motion": "O 88%"}, {"frequency_cm-1": 489, "symmetry": "B3u", "allowed_in": "infrared", "gruneisen_parameter": 1.54, "slope_cm-1_per_GPa": 7.3, "kinetic_energy_and_motion": "O 82%, Cu 18%; stretches Cu–O"}, {"frequency_cm-1": 512, "symmetry": "B3u", "allowed_in": "infrared", "gruneisen_parameter": 1.45, "slope_cm-1_per_GPa": 7.2, "kinetic_energy_and_motion": "O 88%; stretches Cu–O"}, {"frequency_cm-1": 515, "symmetry": "Ag", "allowed_in": "Raman", "gruneisen_parameter": 0.91, "slope_cm-1_per_GPa": 4.6, "kinetic_energy_and_motion": "O 99%; stretches Cu–O"}, {"frequency_cm-1": 553, "symmetry": "B1g", "allowed_in": "Raman", "gruneisen_parameter": 1.23, "slope_cm-1_per_GPa": 6.6, "kinetic_energy_and_motion": "O 91%; stretches Cu–O"}, {"frequency_cm-1": 559, "symmetry": "B2u", "allowed_in": "infrared", "gruneisen_parameter": 0.92, "slope_cm-1_per_GPa": 5.0, "kinetic_energy_and_motion": "O 77%, Cu 23%; stretches Cu–O"}, {"frequency_cm-1": 572, "symmetry": "B2u", "allowed_in": "infrared", "gruneisen_parameter": 0.95, "slope_cm-1_per_GPa": 5.3, "kinetic_energy_and_motion": "O 93%; stretches Cu–O"}, {"frequency_cm-1": 584, "symmetry": "Ag", "allowed_in": "Raman", "gruneisen_parameter": 0.85, "slope_cm-1_per_GPa": 4.8, "kinetic_energy_and_motion": "O 88%; stretches Cu–O"}], "bulk_modulus_GPa": 103, "percent_change_of_axes_for_1_percent_of_volume": {"a": 0.2, "b": 0.16, "c": 0.63}}, "ground_state": {"method": "r²SCAN", "program": "dft", "energy_above_hull_meV_per_atom": 7, "magnetic_order": "antiferromagnetic"}, "notes_on_the_results": {"notes": ["A separate calculation of its harmonic spectrum, by frozen waves, found no imaginary mode at its own wavevectors.", "The remaining notes are on the crystal's structure and ground state.", "Learned potentials relaxed some other structures of this formula and put them higher, and DFT didn't calculate them, so one may still be lower.", "Without a U, the gap in r²SCAN of a compound with moments on an open d shell can be several times too narrow."]}, "run_times": {"this_property": ["r²SCAN relaxation in a fixed cell, 7 runs (20 atoms, 147 k-points, spin-polarised): from 17 s to 27 s (both of those: 3 steps) on 16 vCPUs (AMD EPYC), summing to 2.6 min.", "r²SCAN finite-difference Γ-point phonons with their ground state, 3 runs (20 atoms, 96 k-points, spin-polarised): 26 to 31 min each on 16 vCPUs (AMD EPYC), summing to 83 min.", "Together these used 23 vCPU-hours."]}}